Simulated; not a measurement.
{"formula": "MnV2Te4", "space_group": "C2/m", "property": "relaxed structure and formation energy", "method": {"name": "r²SCAN", "program": "dft", "known_error": "On magnetic metals in our tests, it missed measured formation enthalpies by 0.08 eV per atom and volumes by 2% on average. Its competing phases and elements may have used one too. Put on one zero, their energies agreed within 0.13 meV per atom in nine of ten, but about one magnetic run in fifty ended in another state."}, "notes": ["The values with spin–orbit coupling rest on a further run, with no atom moved and the spins started along c. All the others leave it out.", "The hull is built from a list of measured and predicted phases of these elements, in the same method. Most of those were relaxed by a learned potential and then loosely by DFT, which in a few left the potential's cell as it was.", "In our tests the cohesive energies of 22 transition metals missed by 0.4 eV per atom on average, and a compound carries its elements' errors in proportion.", "The states at the Fermi level are averaged over about 0.1 eV.", "A label such as Te1 counts that element's sites, in the structure's order.", "The formation energy is relative to antiferromagnetic δ-Mn (lower in r²SCAN than its usual form), bcc V and trigonal Te.", "Our list of phases has no other structure of this formula, so none was compared.", "r²SCAN can give a metal moments that are too large, or that the real one lacks, and can choose the wrong order."], "structure": {"cell": {"a": 14.534, "b": 4.002, "c": 6.786, "beta": 116.49}, "sites": [["Mn", "2a", 0, 0, 0], ["V", "4i", 0.2548, 0, 0.2969], ["Te", "4i", 0.1157, 0, 0.4587], ["Te", "4i", 0.3593, 0, 0.0189]], "relaxed_in": "r²SCAN", "before_relaxation": {"source": "a calculated one from the Alexandria database", "space_group": "C2/m", "cell": {"a": 14.47, "b": 3.689, "c": 6.674, "beta": 116.7}, "sites": [["Mn", "2a", 0, 0, 0], ["V", "4i", 0.2527, 0, 0.3181], ["Te", "4i", 0.107, 0, 0.4531], ["Te", "4i", 0.3561, 0, 0.0236]]}}, "values": {"formation_energy_eV_per_atom": -0.576, "energy_above_hull_meV_per_atom": 11, "cohesive_energy_eV_per_atom": 3.67, "band_gap_eV": 0.0, "states_at_fermi_level_per_eV_per_atom": 0.27, "unenhanced_sommerfeld_coefficient_mJ_per_K2_per_mol_of_atoms": 0.63, "density_g_per_cm3": 6.27, "volume_Å3_per_atom": 25.23, "magnetic_order": "ferromagnetic", "kind_of_order_is_decided_in_this_method": true, "net_moment_μB_per_formula_unit": 9.0, "formation_energy_with_spin_orbit_eV_per_atom": -0.569, "band_gap_with_spin_orbit_eV": 0.0, "states_at_fermi_level_with_spin_orbit_per_eV_per_atom": 0.28, "dimensions_of_bonding": 3, "is_polar": false, "nearest_neighbours_Å": {"V–Te": 2.7, "Mn–Te": 2.8}, "neighbours": {"Mn": "6 Te (2 at 2.80 and 4 at 2.90 Å) [MnTe₆ octahedron]", "V": "6 Te at 2.70 to 2.90 Å [VTe₆ octahedron, angles 79 to 101°]", "Te1": "3 V (1 at 2.70 and 2 at 2.74 Å) and 1 Mn at 2.80 Å", "Te2": "3 V (2 at 2.86 and 1 at 2.90 Å) and 2 Mn at 2.90 Å"}, "shortest_distances_of_other_pairs_Å": {"Mn–V": 3.33, "V–V": 3.46}, "lowest_mixture_of_other_formulas": [{"formula": "V3Te4", "space_group": "C2/m", "share_of_atoms": 0.5, "formation_energy_eV_per_atom": -0.595, "structure_is_from": "the Materials Project"}, {"formula": "MnTe", "space_group": "P4/nmm", "share_of_atoms": 0.286, "formation_energy_eV_per_atom": -0.607, "structure_is_from": "our own calculations"}, {"formula": "VTe2", "space_group": "Pa-3", "share_of_atoms": 0.214, "formation_energy_eV_per_atom": -0.54, "structure_is_by_analogy": true}], "energy_above_that_mixture_meV_per_atom": 11}, "notes_on_the_results": {"notes": ["DFT reaches this structure both by itself and after a learned potential has taken the relaxation's first steps. No distortion of lower symmetry was looked for, except any that an order of spins or orbitals brings, so the crystal may be unstable against one.", "Through its 6 Te, Mn shares faces with 2 V, edges with 2 Mn, and corners with 12 V. Through its 6 Te, V shares a face with 1 Mn, edges with 6 V, and corners with 6 Mn.", "The MnTe in the mixture lies 49 meV per atom below its usual form, which is in space group P6_3/mmc (COD 1537607).", "The relaxed crystal is itself among the listed phases, one built by analogy.", "It has no gap, as the valence and conduction bands overlap, by at least 0.30 eV.", "With spin–orbit coupling it has no gap, as the valence and conduction bands, of both spins together, overlap by at least 0.32 eV. Without it there is none, as they overlap by at least 0.30 eV. The two overlaps come from different k-points, so a change in them needn't all be the coupling's."]}, "run_times": {"relaxation_and_ground_state": ["The learned potential PET-OMat, first guess at the structure, which DFT may not use (7 atoms): 11 s on 4 vCPUs (Intel Xeon).", "r²SCAN single point, 2 runs (7 atoms, 60 k-points, spin-polarised): 12 to 13 s each on 4 vCPUs (AMD EPYC).", "r²SCAN single point, 23 runs (spin-polarised): from 8 s (14 atoms, 120 k-points, light settings) to 37 s (14 atoms, 240 k-points) on 16 vCPUs (AMD EPYC), summing to 5.9 min.", "r²SCAN relaxation, 5 runs (spin-polarised): from 9 s (7 atoms, 80 k-points, 2 steps) to 41 s (14 atoms, 60 k-points, 6 steps) on 16 vCPUs (AMD EPYC), summing to 2.0 min.", "r²SCAN single point with band energies, 4 runs (7 atoms, 480 k-points, spin-polarised): from 18 s (bands at 10 k-points) to 34 s (bands at 372 k-points) on 16 vCPUs (AMD EPYC), summing to 96 s.", "r²SCAN single point with density of states (7 atoms, 135 k-points, 1,080-point k-mesh for the density of states, spin-polarised): 14 s on 16 vCPUs (AMD EPYC).", "r²SCAN+SOC single point with density of states (7 atoms, 135 k-points, 1,080-point k-mesh for the density of states): 2.6 min on 16 vCPUs (AMD EPYC).", "r²SCAN+SOC single point with band energies (7 atoms, 135 k-points, bands at 18 k-points): 89 s on 16 vCPUs (AMD EPYC).", "Together these used 3.7 vCPU-hours."]}}